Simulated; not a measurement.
{"material": "amorphous Sn₅₄Ga₂₃In₁₄Zn₉ oxide", "nominal_atomic_percent": {"Ga": 8.44, "In": 5.14, "O": 63.3, "Sn": 19.82, "Zn": 3.3}, "how_its_cells_were_made": "The learned potential PET-MAD-S 1.6 cooled 6 melts of about 101 atoms (starting temperature 3300 to 3700 K) at 73 to 82 K/ps, with its pressure corrected to DFT's, to 45% of their starting temperature, and then to 300 K in a few ps. VASP, in r²SCAN+rVV10 without spin, then relaxed each glass's atoms and volume at 0 K. Springs kept the hot anions from pairing. So fast a quench leaves more disorder than a real glass has, and the composition may really crystallise or unmix.", "cell": "Number 4 of 6. One cell's values scatter about the glass's.", "atoms_in_the_cell": {"Ga": 9, "In": 5, "O": 64, "Sn": 20, "Zn": 3}, "structure": {"method": "A learned potential's quench, last relaxed in r²SCAN+rVV10 by our DFT code.", "cubic_cell_side_angstrom": 10.827, "positions_angstrom": {"Ga": [[4.88, 6.99, 7.48], [7.74, 6.98, 5.84], [10.57, 7.93, 2.87], [3.32, 9.88, 2.32], [5.46, 1.01, 5.13], [5.59, 8.53, 4.21], [5.89, 1.56, 8.18], [9.69, 4.88, 5.81], [6.96, 5.45, 3.41]], "In": [[4.51, 3.26, 2.77], [3.84, 4.95, 5.43], [6.96, 3.55, 0.31], [9.86, 1.67, 6.57], [8.49, 10.28, 4.2]], "O": [[7.73, 4.83, 9.73], [2.96, 3.75, 7.2], [2.77, 6.66, 7.03], [10.58, 4.14, 10.67], [2.4, 5.93, 4.3], [6.89, 6.97, 7.55], [5.24, 5.02, 7.0], [7.08, 0.19, 8.26], [4.81, 8.88, 7.84], [9.8, 5.8, 8.67], [9.85, 0.03, 8.08], [6.91, 7.23, 4.24], [7.8, 3.91, 2.36], [1.36, 6.47, 9.87], [1.94, 9.81, 1.11], [5.45, 1.45, 3.37], [4.45, 6.14, 9.25], [4.37, 0.73, 8.98], [6.32, 9.31, 2.58], [10.18, 10.16, 5.67], [8.88, 8.63, 2.83], [5.38, 4.67, 3.94], [8.65, 1.54, 4.89], [3.93, 0.74, 6.16], [6.54, 6.5, 1.87], [0.51, 7.84, 1.13], [3.24, 3.12, 4.56], [0.01, 2.31, 1.92], [6.16, 10.14, 5.12], [3.01, 3.32, 10.0], [8.77, 3.56, 7.08], [3.06, 2.43, 1.62], [1.66, 1.35, 10.77], [7.47, 10.08, 0.41], [8.03, 8.93, 6.07], [9.57, 6.83, 6.09], [10.48, 10.58, 3.16], [10.27, 3.85, 4.3], [8.35, 2.13, 9.98], [10.79, 2.41, 8.45], [0.54, 4.79, 6.6], [3.82, 8.7, 3.6], [8.66, 8.74, 8.88], [0.59, 8.2, 7.77], [3.66, 7.73, 0.78], [2.34, 9.49, 6.03], [7.85, 5.06, 5.14], [6.11, 2.16, 6.43], [10.2, 6.12, 2.73], [5.07, 4.5, 0.84], [5.73, 3.1, 9.13], [2.1, 9.73, 9.28], [8.15, 0.93, 2.46], [4.67, 7.37, 5.57], [4.43, 10.7, 1.1], [5.78, 1.92, 0.69], [1.52, 5.02, 1.63], [10.32, 10.76, 10.7], [0.99, 8.4, 4.13], [0.81, 1.53, 5.37], [8.95, 6.98, 0.3], [6.5, 7.62, 10.4], [1.96, 0.89, 7.69], [2.25, 0.31, 3.22]], "Sn": [[4.2, 4.25, 8.66], [8.05, 6.82, 9.28], [6.33, 0.35, 1.82], [3.33, 10.21, 7.69], [9.73, 8.84, 7.12], [2.01, 8.24, 10.65], [0.62, 0.4, 1.6], [2.5, 2.18, 6.14], [5.07, 6.43, 0.39], [1.05, 10.42, 4.66], [0.88, 6.26, 7.86], [7.58, 8.18, 1.35], [0.68, 0.6, 9.16], [9.36, 3.74, 9.04], [1.49, 3.33, 0.65], [8.48, 0.0, 9.7], [9.13, 2.6, 3.18], [10.7, 5.99, 0.7], [3.89, 1.53, 10.79], [2.69, 7.72, 5.12]], "Zn": [[0.85, 5.03, 3.55], [6.85, 3.94, 6.38], [6.53, 9.5, 7.15]]}}, "density": {"method": "The volume that VASP's r²SCAN+rVV10 gave after the learned potential's quench.", "known_error": "It was 4% from the measured density (root mean square) in 45 oxide glasses and dense films.", "g_per_cm3": 6.28}, "thermal_conductivity": {"method": "Calculated by the harmonic theory of Allen and Feldman, in r²SCAN+rVV10 without spin, by our plane-wave PAW DFT code. That relaxed the cell's atoms again at its volume, to 0.003 eV/Å, and found its force constants by perturbation theory, at 500 eV and Γ. They were interpolated to 4×4×4 wavevectors, with the long-ranged forces of the Born charges. A mode's diffusivity sums its couplings to the others by the heat flux, and we gave that sum's delta function a Gaussian's standard deviation of 1 meV, which is four spacings of the lower half of the modes. The modes have Bose–Einstein statistics, and the structure is frozen at every temperature. Anharmonicity, the long free paths of sound waves, any electrons' heat and a film's interfaces are left out.", "known_error": "It usually reads low, and it failed its check on films. For about 55 bulk oxide glasses at room temperature, it gave a median 0.8 of the measured value, and 0.65 to 1.1 for eight in ten. About a quarter of those were measured as diffusivities, which we multiplied by our own heat capacities. For 19 oxide and nitride films the median was 0.8 too, but that range was 0.5 to 1.6, and it predicted the changes between one laboratory's films no better than assuming none. In–Zn and In–Ga–Zn oxides read 0.45 to 0.75, and no oxide of Hf or Zr could be checked. Other temperatures are nearly unchecked, and the cold values can be much lower still, as Si₃N₄'s was at 100 K.", "at_300_k_w_per_m_k": 0.845, "along_x_y_and_z_at_300_k_w_per_m_k": [0.803, 0.899, 0.834], "by_temperature_w_per_m_k": {"100 K": 0.469, "150 K": 0.621, "200 K": 0.723, "250 K": 0.795, "300 K": 0.845, "400 K": 0.907, "500 K": 0.941, "600 K": 0.961}}, "dielectric_response": {"method": "Perturbation theory in r²SCAN+rVV10 by our DFT code, on a shifted 2×2×2 mesh, with the ions' part from the harmonic modes at Γ. One soft mode can dominate that part in a cell.", "known_error": "These weren't themselves checked against measurements. In 356 oxide cells both constants were a median 2% above those of a method in VASP, whose static constant erred by about 25% against measured oxides. That one was 1.6 to 1.8 times too high for five of nine films with much La or Zr, and only 0.4 to 0.6 of the four highest measured constants, those of Nb₂O₅, SrTa₂O₆, LaLuO₃ and a bismuth borate.", "electronic_dielectric_constant": 4.16, "static_dielectric_constant": 14.2, "mean_born_charges_e": {"Ga": 3.06, "In": 3.39, "O": -2.06, "Sn": 4.05, "Zn": 2.23}}, "run_times": ["r²SCAN+rVV10 relaxation, perturbation theory with a field and Allen–Feldman sums in our DFT code (101 atoms): 781 s on 16 vCPUs (AMD EPYC)."]}